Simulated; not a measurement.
{"formula": "BaPdAlSi2", "space_group": "I-4m2", "property": "plasma frequency and Fermi velocity", "method": {"name": "r²SCAN", "program": "The DFT code and BoltzTraP2 26.3.1", "known_error": "In our tests on 28 metals, its plasma frequencies missed the measured ones by 13% in the median and were mostly too high, most of all in the magnets Fe and FeSn, at 1.7 and 2.6 times the measured."}, "notes": ["BoltzTraP2 interpolated the bands from 180 irreducible k-points. The sums over the Fermi surface are at 300 K, without spin–orbit coupling. The plasma frequency is Drude's, unscreened. All electrons are taken to have one mean free path λ, which isn't calculated. Correlations that make electrons heavier are left out."], "structure": {"cell": {"a": 4.328, "c": 10.757}, "sites": [["Ba", "2a", 0, 0, 0], ["Pd", "2c", 0, 0.5, 0.25], ["Al", "2d", 0, 0.5, 0.75], ["Si", "4e", 0, 0, 0.3783]], "relaxed_in": "r²SCAN", "starting_structure": "a calculated one from the Alexandria database"}, "values": {"plasma_frequency_eV": 4.13, "rms_fermi_velocity_1e5_m_per_s": 6.93, "resistivity_times_mean_free_path_1e-16_ohm_m2": 20.9, "lowest_plasma_frequency_eV": 3.1, "highest_plasma_frequency_eV": 4.55, "resistivity_times_mean_free_path_along_best_axis_1e-16_ohm_m2": 18.1, "resistivity_times_mean_free_path_along_worst_axis_1e-16_ohm_m2": 30.3}, "ground_state": {"method": "r²SCAN", "program": "dft", "energy_above_hull_meV_per_atom": 99, "magnetic_order": "none"}, "notes_on_the_results": {"notes": ["The plasma frequency is 4.55 eV in the ab plane and 3.10 along c, with a root mean square of 4.13. On their own k-mesh, these sums have 0.27 states per eV and atom at the Fermi level.", "The resistivity times λ is 18.1 × 10⁻¹⁶ Ω m² in the ab plane and 30.3 along c, with a harmonic mean of 20.9."]}, "run_times": {"this_property": ["r²SCAN single point with band energies, 3 runs (5 atoms, 512 k-points): from 12 s (bands at 89 k-points) to 32 s (bands at 320 k-points) on 4 vCPUs (Intel Xeon), summing to 61 s.", "BoltzTraP2, band interpolation and Boltzmann transport, 2 runs (5 atoms, 2 bands): 5 s (180 irreducible k-points) and 7 s (89 irreducible k-points) on 4 vCPUs (Intel Xeon).", "Together these used 4.9 vCPU-minutes."]}}